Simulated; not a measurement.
{"title": "Al (adatom) + Si (top layer) → Al (top layer) + Si (adatom), on Si(001)-2×1, strained by +1.5% in its plane, with its path", "sort": "an adatom's exchange into the top layer", "process": "epitaxy on Si from the vapour, or its doping, pretreatment or contamination", "equation": "Al (adatom) + Si (top layer) → Al (top layer) + Si (adatom)", "surface": "Si(001)-2×1, strained by +1.5% in its plane: rows of dimers, eight to a cell. It is clean. Before the step it holds one adatom, in the lowest place that was found outside the top layer. The displaced atom ends wherever the lowest path that was found leaves it, which needn't be its own lowest place.", "series": [{"series": "an adatom's exchange into the top layer, as the dopant changes (crystal: Si; face: (001)-2×1; cover: none; strain: strained by +1.5% in its plane)", "what_changes": "the dopant", "here": "Al"}, {"series": "an adatom's exchange into the top layer, as the strain changes (dopant: Al; crystal: Si; face: (001)-2×1; cover: none)", "what_changes": "the strain", "here": "strained by +1.5% in its plane"}], "method": {"slab": "The slab has 7 atomic layers, and was built, before its strain, at the bulk's r²SCAN+rVV10 lattice constants. Its lowest two layers are held, as is the underside's ending of H. The top's reconstruction and cover were chosen, and weren't tested against others. For this record DFT relaxed all but the 64 held atoms of the slab's 145 (AlSi₁₁₂H₃₂), in a periodic cell of 15.61 by 15.61 Å at 90° (2.44 nm²) that is 22.5 Å high.", "dft": "Plane-wave PAW DFT in our DFT code, with a cutoff of 510 eV (around which the plane waves fade out), the single k-point (0.25, 0.25), Gaussian smearing of 0.02 eV and a dipole correction. Structures were converged on r²SCAN+rVV10's own forces, to 0.03 eV/Å unless a doubt says otherwise, by our optimiser, in which a learned potential only chooses the next point. Each energy is then a single point with a search for lower electronic states, magnetic ones included. The values in HSE06-D3(BJ), rev-vdW-DF2 and RPBE are such single points on r²SCAN+rVV10's structures, and not those methods' own minima or saddles. RPBE has no dispersion term, so can put a state that dispersion binds, as it does a large adsorbed molecule, far too high.", "search": "Paths were searched with the potential PET-MAD (PET-MAD-S 1.6, learned from r²SCAN without spin), with D3(BJ) added. It relaxed 32 chains of images to 4 given ends, and found 32 paths, repeats included. 3 of the lowest paths were then tried in DFT. The record gives one that runs downhill from the gas if there is one, and otherwise the lowest, preferring those without side reactions. Each saddle has a negative curvature in DFT, and was followed down on both sides. A lower path, or another reaction altogether, may exist.", "zero_point_terms": "They are harmonic, from the vibrations of 7 atoms at and around the reacting bonds, with all the others held. Each is for r²SCAN+rVV10's own states, and needn't suit a method whose value is between others.", "warnings": "The optimiser's points go through the program's interface for dynamics, which can warn of a trajectory's energy whenever the search jumps to an unrelated structure. A real change of electronic state at a given structure shows against its single point, and is then listed as a doubt."}, "known_errors": ["This sort of step hasn't been checked against measurements. Where 17 of our saddles' energies from the gas were set against experiments, mostly for small molecules on silicon and metals, r²SCAN+rVV10 was off by 0.38 eV on average (70% of their mean size), and too low in 16. On the same structures the error was 0.30 eV (55%) in rev-vdW-DF2, 0.28 eV (51%) in RPBE.", "In 94 random steps of this kind, a second search with two to four times the tries found a path more than 0.1 eV lower, or one with no barrier, in 6, where barriers averaged 1.0 eV. Six slower ones hadn't ended, and neither search can find a mechanism that wasn't among its routes.", "On our structures, mostly of non-metals, VASP's single points repeated 133 of r²SCAN+rVV10's barriers to 0.008 eV on average (1% of their mean size), and 159 reaction energies to 0.012 eV (1%). A finer k-mesh moved such values by under 0.01 eV on average (under 1%), and by 0.17 eV at most.", "Energies are electronic ones, extrapolated to no smearing, with no zero-point, thermal or entropy terms and no spin–orbit coupling. They hold for this slab and coverage, and the slab's size wasn't varied for this case."], "doubts": ["Some of these results are doubtful; see the notes after them."], "reacting_bonds": {"site_and_mechanism": "the Al adatom takes a top Si atom's place, and pushes it out onto the surface"}, "outcome": "Three saddles were found on the path.", "values": [{"quantity": "barrier", "definition": "The energy of saddle 3 less that of the surface before the step. It's the path's largest rise from a minimum to a later saddle.", "eV": {"r²SCAN+rVV10": 1.15, "HSE06-D3(BJ)": 1.04, "rev-vdW-DF2": 1.13, "RPBE": 1.18}, "agreement": "The slab's 3 methods with dispersion span 0.11 eV, or 10% of r²SCAN+rVV10's value.", "zero_point_term_to_add_eV": {"r²SCAN+rVV10": -0.02}}, {"quantity": "reverse barrier", "definition": "The energy of saddle 3 less that of the path's end. It's the largest such rise on the way back from the path's end.", "eV": {"r²SCAN+rVV10": 0.88, "HSE06-D3(BJ)": 0.77, "rev-vdW-DF2": 0.67, "RPBE": 0.72}, "agreement": "The slab's 3 methods with dispersion span 0.21 eV, or 24% of r²SCAN+rVV10's value.", "zero_point_term_to_add_eV": {"r²SCAN+rVV10": -0.03}}, {"quantity": "reaction energy", "definition": "The energy of the path's end less that of the surface before the step. It's negative where the step releases energy. The product is the minimum in which this path ends, and may not be the lowest.", "eV": {"r²SCAN+rVV10": 0.27, "HSE06-D3(BJ)": 0.28}, "zero_point_term_to_add_eV": {"r²SCAN+rVV10": 0.01}}, {"quantity": "reaction energy to the lowest product found", "definition": "The same equation's energy, to the lowest product found, which DFT relaxed from a like state that this or another case had reached on the same face. This case's series take this value. In it Si11 is bonded to Si6, Si10 and Si22; Al145 is bonded to Si27, Si23 and Si12.", "eV": {"r²SCAN+rVV10": -0.16, "HSE06-D3(BJ)": -0.08, "rev-vdW-DF2": 0.17, "RPBE": 0.14}, "agreement": "The slab's 3 methods with dispersion disagree on the sign, and span 0.33 eV, or 206% of r²SCAN+rVV10's value. RPBE, without dispersion, has the opposite sign to r²SCAN+rVV10."}], "rate_constants": {"about": "log₁₀ of rates in s⁻¹ over one saddle at one site, by harmonic transition-state theory. Each takes its method's energies, and r²SCAN+rVV10's quantum vibrations of the atoms that the zero-point terms cover, with those under 50 cm⁻¹ raised to that. The spread is that of the methods with dispersion. It isn't the whole error, since tunnelling, other paths, anharmonic motion and the other atoms' entropy are left out. None is given where a barrier is too low for the theory, or from a molecule that the method binds by under 3kT. They haven't been checked against measurements, and aren't rates of growth or etching.", "tables": [{"of": "From the surface before the step over saddle 3.", "rates": [{"celsius": 400, "log10_per_second": {"r²SCAN+rVV10": 4.4, "HSE06-D3(BJ)": 5.1, "rev-vdW-DF2": 4.5, "RPBE": 4.1}, "spread_in_decades": 0.7}, {"celsius": 600, "log10_per_second": {"r²SCAN+rVV10": 6.3, "HSE06-D3(BJ)": 6.9, "rev-vdW-DF2": 6.5, "RPBE": 6.1}, "spread_in_decades": 0.6}, {"celsius": 800, "log10_per_second": {"r²SCAN+rVV10": 7.6, "HSE06-D3(BJ)": 8.0, "rev-vdW-DF2": 7.7, "RPBE": 7.4}, "spread_in_decades": 0.4}, {"celsius": 1000, "log10_per_second": {"r²SCAN+rVV10": 8.4, "HSE06-D3(BJ)": 8.8, "rev-vdW-DF2": 8.5, "RPBE": 8.3}, "spread_in_decades": 0.4}]}, {"of": "Backwards from the path's end over saddle 3.", "rates": [{"celsius": 400, "log10_per_second": {"r²SCAN+rVV10": 6.7, "HSE06-D3(BJ)": 7.6, "rev-vdW-DF2": 8.3, "RPBE": 7.9}, "spread_in_decades": 1.6}, {"celsius": 600, "log10_per_second": {"r²SCAN+rVV10": 8.2, "HSE06-D3(BJ)": 8.9, "rev-vdW-DF2": 9.5, "RPBE": 9.1}, "spread_in_decades": 1.3}, {"celsius": 800, "log10_per_second": {"r²SCAN+rVV10": 9.2, "HSE06-D3(BJ)": 9.7, "rev-vdW-DF2": 10.2, "RPBE": 9.9}, "spread_in_decades": 1.0}, {"celsius": 1000, "log10_per_second": {"r²SCAN+rVV10": 9.8, "HSE06-D3(BJ)": 10.3, "rev-vdW-DF2": 10.7, "RPBE": 10.4}, "spread_in_decades": 0.9}]}]}, "notes": ["Where two minima follow each other on the path, the saddle between them wasn't located. They can differ in conformation or in bonding.", "HSE06-D3(BJ)'s values are less sure, since the program warned of the surface before the step, saddle 1, saddle 2, saddle 3 and the path's end (dispersion reference change).", "rev-vdW-DF2's values are less sure, since the program warned of saddle 2 (unconfirmed state)."], "states": {"about": "All of these are r²SCAN+rVV10's, unless a key names another method. An atom's number is its place in the cell, and a bonded neighbour is any atom within about 1.3 times the sum of the covalent radii, which at a saddle can be a mere contact. Energies count from the surface before the step, with any arriving gas far away. An imaginary wavenumber is from DFT's curvature along a direction that the optimiser's model gave, so its size is a lower limit. Bader's charges are left out where their basins were doubtful, and on a slab with covalent bonds between like atoms, where their signs can mislead. Löwdin's are on another scale, and are too positive by the electrons that their orbitals miss, as their mean shows. Atoms' moments are Hirshfeld's. A slab's gap and edges are those of the whole thin slab at its k-points, surface states and underside included, so they aren't the material's own. Those points omit Γ, so they can overstate even the slab's gap, and serve only to compare states. The dipole is the whole cell's, and is positive where its positive end is on top.", "in_order": [{"state": "the surface before the step", "is": "a minimum", "energy_eV": 0.0, "bonded_neighbours_Å": {"Si11": "Si23 2.38, Si27 2.39, Si12 2.45, Al145 2.47", "Al145": "Si11 2.47, Si15 2.48, Si27 2.78"}, "loewdin_charges_e": {"Si11": 0.03, "Al145": 0.34, "mean of all atoms": 0.04}, "moments_muB": {"cell": 1.0, "Si16": 0.54}, "gap_eV": {"r²SCAN+rVV10": 0.34, "HSE06-D3(BJ)": 0.67}, "band_edges_from_the_vacuum_eV": {"r²SCAN+rVV10": {"highest_filled": -5.01, "lowest_empty": -4.66}, "HSE06-D3(BJ)": {"highest_filled": -5.11, "lowest_empty": -4.45}}, "dipole_e_Å": -0.12}, {"state": "the path's start", "is": "a minimum", "energy_eV": 0.0}, {"state": "saddle 1", "is": "a saddle", "energy_eV": 0.07, "imaginary_wavenumber_per_cm": 70, "bonded_neighbours_Å": {"Si11": "Si23 2.35, Si27 2.35, Si12 2.48, Al145 2.41", "Al145": "Si11 2.41, Si15 2.53, Si12 2.94, Si27 2.95"}, "loewdin_charges_e": {"Si11": 0.0, "Al145": 0.31, "mean of all atoms": 0.04}, "moments_muB": {"cell": 1.0, "Si16": 0.53, "Si3": 0.43, "Si4": -0.4}, "gap_eV": {"r²SCAN+rVV10": 0.4, "HSE06-D3(BJ)": 0.73}, "dipole_e_Å": -0.08, "other_bonds_since_the_reactants": "Si12–Al145 formed"}, {"state": "intermediate 1", "is": "a minimum", "energy_eV": 0.06, "other_bonds_since_the_reactants": "Si12–Al145 formed"}, {"state": "intermediate 2", "is": "a minimum", "energy_eV": 0.88, "other_bonds_since_the_reactants": "Si12–Al145 formed, and Si11–Si12 parted"}, {"state": "saddle 2", "is": "a saddle", "energy_eV": 0.93, "imaginary_wavenumber_per_cm": 84, "bonded_neighbours_Å": {"Si11": "Al145 2.36, Si23 2.39, Si27 2.42", "Al145": "Si11 2.36, Si12 2.44, Si27 2.80"}, "loewdin_charges_e": {"Si11": -0.13, "Al145": 0.37, "mean of all atoms": 0.04}, "moments_muB": {"cell": -1.0, "Si3": 0.45, "Si4": -0.44, "Si7": -0.44, "Si8": 0.4}, "gap_eV": {"r²SCAN+rVV10": 0.37, "HSE06-D3(BJ)": 0.61}, "dipole_e_Å": -0.14, "other_bonds_since_the_reactants": "Si12–Al145 formed, and Si11–Si12 and Si15–Al145 parted"}, {"state": "intermediate 3", "is": "a minimum", "energy_eV": 0.6, "other_bonds_since_the_reactants": "Si12–Al145 and Si24–Al145 formed, and Si11–Si12 and Si15–Al145 parted"}, {"state": "saddle 3", "is": "a saddle", "energy_eV": 1.15, "imaginary_wavenumber_per_cm": 140, "bonded_neighbours_Å": {"Si11": "Si23 2.35, Al145 2.35", "Al145": "Si11 2.35, Si12 2.42, Si27 2.62, Si23 2.92"}, "loewdin_charges_e": {"Si11": -0.01, "Al145": 0.26, "mean of all atoms": 0.04}, "moments_muB": {"cell": 1.0, "Si4": -0.43, "Si16": 0.38}, "gap_eV": {"r²SCAN+rVV10": 0.34, "HSE06-D3(BJ)": 0.63}, "dipole_e_Å": -0.24, "other_bonds_since_the_reactants": "Si12–Al145 and Si23–Al145 formed, and Si11–Si12, Si11–Si27 and Si15–Al145 parted"}, {"state": "the path's end", "is": "a minimum", "energy_eV": 0.27, "bonded_neighbours_Å": {"Si11": "Si7 2.35, Si23 2.40, Al145 2.44", "Al145": "Si11 2.44, Si12 2.47, Si27 2.50, Si23 2.56"}, "loewdin_charges_e": {"Si11": -0.09, "Al145": 0.14, "mean of all atoms": 0.04}, "moments_muB": {"cell": 1.0, "Si8": 0.52, "Si3": 0.44, "Si4": -0.4}, "gap_eV": {"r²SCAN+rVV10": 0.38, "HSE06-D3(BJ)": 0.72}, "dipole_e_Å": -0.21, "other_bonds_since_the_reactants": "Si7–Si11, Si12–Al145 and Si23–Al145 formed, and Si11–Si12, Si11–Si27 and Si15–Al145 parted"}]}, "structures": {"about": "Positions in Å of the reacting groups and the atoms that hold them, with the vacuum along +z. The slab is periodic in its plane, so two bonded atoms may be printed a cell apart. The minima and saddles are r²SCAN+rVV10's.", "the path's start": "Si7 8.46 3.92 15.09; Si11 8.71 7.83 14.72; Si12 11.11 7.86 15.21; Si15 8.58 11.62 14.80; Si23 7.92 5.80 13.74; Si27 7.97 9.73 13.48; Al145 8.11 9.67 16.24", "saddle 1": "Si7 8.44 3.89 15.08; Si11 8.52 7.77 14.67; Si12 10.95 7.98 15.14; Si15 8.66 11.55 14.86; Si23 7.88 5.74 13.70; Si27 7.94 9.73 13.51; Al145 8.73 9.49 16.34", "saddle 2": "Si7 8.56 3.97 14.75; Si11 7.26 7.85 15.11; Si12 11.71 7.88 15.20; Si15 8.53 11.53 14.98; Si23 7.85 5.98 13.75; Si27 7.85 9.68 13.64; Al145 9.43 8.58 15.67", "saddle 3": "Si7 8.39 3.96 15.07; Si11 7.15 6.97 15.58; Si12 11.72 7.87 15.29; Si15 8.70 11.61 14.41; Si23 7.82 5.79 13.65; Si27 7.87 9.54 13.82; Al145 9.31 7.81 15.16", "the path's end": "Si7 8.58 4.00 14.96; Si11 7.28 5.70 15.92; Si12 10.94 7.79 14.52; Si15 8.81 11.65 14.42; Si23 7.76 5.75 13.56; Si27 7.83 9.62 13.83; Al145 8.56 7.61 15.12"}, "notes_on_the_results": {"doubts": ["In at least one state a bare dimer is flat, with opposed spins, where the clean face's are buckled. ", "Intermediate 2 lies 0.82 eV above intermediate 1. No path up to it was converged, so a higher saddle may lie there.", "The program warned of the lowest product in HSE06-D3(BJ) (dispersion reference change).", "The program warned of the electronic state or energy of saddle 2 (changed order).", "The program warned of the electronic state or energy of intermediate 3 (changed order)."]}, "run_times": ["relaxations with the learned potential PET-MAD and D3(BJ), 5 runs (145 atoms): 58 to 314 s each on 8 vCPUs (AMD EPYC, Intel Xeon).", "r²SCAN+rVV10 relaxation in our DFT code, with the learned potential PET-MAD choosing the steps, 8 runs (145 atoms): 212 to 1,010 s each on 16 vCPUs (AMD EPYC, Intel Xeon).", "r²SCAN+rVV10 single point in our DFT code, with a search for lower electronic states, 16 runs (145 atoms): 143 to 1,564 s each on 16 vCPUs (AMD EPYC, Intel Xeon).", "search for the step's paths with the learned potential PET-MAD and D3(BJ) (145 atoms): 5,379 s on 16 vCPUs (AMD EPYC).", "r²SCAN+rVV10 search for saddles and their ends in our DFT code, with the learned potential PET-MAD choosing the steps (145 atoms): 12,877 s on 16 vCPUs (AMD EPYC).", "rev-vdW-DF2 single point in our DFT code, with a search for lower electronic states, 2 runs (145 atoms): 131 to 202 s each on 16 vCPUs (AMD EPYC).", "RPBE single point in our DFT code, with a search for lower electronic states, 2 runs (145 atoms): 172 to 205 s each on 16 vCPUs (AMD EPYC, Intel Xeon).", "HSE06-D3(BJ) single point in our DFT code, with a search for lower electronic states (145 atoms): 29 s on one H100.", "HSE06-D3(BJ) single point in our DFT code, with a search for lower electronic states (145 atoms): 27 s on one H200.", "rev-vdW-DF2 single points on 4 structures in our DFT code, with a search for lower electronic states (145 atoms): 1,171 s on 16 vCPUs (AMD EPYC).", "RPBE single points on 4 structures in our DFT code, with a search for lower electronic states (145 atoms): 926 s on 16 vCPUs (Intel Xeon).", "HSE06-D3(BJ) single points on 4 structures in our DFT code, with a search for lower electronic states (145 atoms): 81 s on one H200.", "r²SCAN+rVV10 force constants by finite differences in our DFT code, 5 runs (145 atoms): 1,178 to 1,985 s each on 16 vCPUs (AMD EPYC, Intel Xeon)."]}